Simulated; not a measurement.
{"formula": "Rb5Br2Cl3", "space_group": "C2/m", "property": "spin–orbit splittings at the band edges", "method": {"name": "r²SCAN with spin–orbit coupling", "program": "dft", "known_error": "In our tests on 11 semiconductors with no atom heavier than tellurium, r²SCAN's split-off energies were typically 5% under the measured ones (in Carrier and Wei, arXiv:cond-mat/0403409), while its gaps are usually too narrow, and its spin splittings have had only one test against measurement (Sakano et al., arXiv:1205.3005)."}, "notes": ["The bands, and so the gap, were made self-consistent with spin–orbit coupling, with no atom moved.", "The crystal has an inversion, which with time reversal keeps every level twofold, so no band's spins are split.", "The remaining notes are on the crystal's structure and ground state.", "The gap of a halide in r²SCAN+rVV10 is typically 25 to 35% too narrow, by our tests."], "structure": {"cell": {"a": 16.937, "b": 4.552, "c": 12.116, "beta": 126.46}, "sites": [["Rb", "2a", 0, 0, 0], ["Rb", "4i", 0.0952, 0, 0.4135], ["Rb", "4i", 0.2923, 0, 0.195], ["Br", "4i", 0.3302, 0, 0.7308], ["Cl", "2d", 0, 0.5, 0.5], ["Cl", "4i", 0.1145, 0, 0.8734]], "relaxed_in": "r²SCAN+rVV10", "starting_structure": "a calculated one from the Alexandria database"}, "values": {"r²SCAN_gap_without_the_coupling_eV": 5.07, "r²SCAN_gap_with_the_coupling_eV": 4.99, "valence_top_at": "Γ", "conduction_bottom_at": "Γ", "valence_spin_splitting_meV": 0, "valence_spin_splitting_coefficient_α_eV_Å": 0, "conduction_spin_splitting_meV": 0, "conduction_spin_splitting_coefficient_α_eV_Å": 0}, "ground_state": {"method": "r²SCAN+rVV10", "program": "dft", "energy_above_hull_meV_per_atom": 45, "magnetic_order": "none"}, "notes_on_the_results": {"notes": ["Without the coupling, neither edge is a threefold level that lies clear of the other bands, so no split-off energy is given."]}, "run_times": {"this_property": ["r²SCAN single point, 2 runs (10 atoms): 8 s (30 k-points) and 16 s (120 k-points) on 4 vCPUs (Intel Xeon).", "r²SCAN single point with band energies (10 atoms, 30 k-points, bands at 63 k-points): 5 s on 16 vCPUs (Intel Xeon).", "r²SCAN single point with band energies (10 atoms, 30 k-points, bands at 5 k-points): 8 s on 4 vCPUs (Intel Xeon).", "r²SCAN+SOC single point with band energies (10 atoms, 30 k-points, with a search for the band edges over many further k-points): 9 s on 16 vCPUs (Intel Xeon).", "Together these used 5.9 vCPU-minutes."]}}